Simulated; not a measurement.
{"material": "amorphous Ta₀.₆Ti₀.₄O₂.₃ on InGaAs₂", "family": "amorphous insulators on silicon, germanium and other cubic channels", "design": {"channel": "InGaAs2", "host": "Ta", "guest": "Ti", "share": 0.4, "nitrogen": 0}, "what": "one periodic stack of amorphous Ta₀.₆Ti₀.₄O₂.₃ and InGaAs₂(001), with two interfaces", "formula": "Ga24In24Ta24Ti16As40O104", "method": "A stack is periodic, with two abrupt interfaces on InGaAs₂(001), and has no native oxide, interlayer, hydrogen or fixed charge. Both of the channel's faces end in Ga and In. The insulator has just enough extra anions to take the electrons of the faces' cut bonds. The channel is an unstrained, ordered cell of eight atoms, and not a random alloy. The insulator was melted and quenched between the faces by the learned potential PET-MAD, with every mass set to 25 u, under restraints that keep the channel whole, its back bonds free of anions, the anions apart and the film unpolarised. Then r²SCAN relaxed it for up to about eight steps at one k-point, with the channel's inner planes held, and lined up the two sides by the potentials at their atoms. The insulator's edges are medians over 6 cells of the glass alone, which PET-MAD quenched and r²SCAN relaxed. They are from PBE0 with 1/ε∞ of exact exchange, in one snapshot of PET-MAD's zero-point and 300 K vibrations. The channel's edges are HSE06's at r²SCAN's lattice, with the valence edge raised as spin–orbit coupling raises r²SCAN's. The code is our DFT code, but for the channel's lattice and spin–orbit shift and the glass's ε∞, which are VASP's.", "check_against_measurements": {"summary": "This method failed its check, against internal photoemission from one group on 12 channels and photoemission from seven groups on silicon. Between channels, a change in the insulator's conduction edge over the channel's valence edge was 0.68 eV off (root mean square), where 0.5 was allowed and predicting no change gives 0.70. A change of insulator was 0.69 eV off for electrons, against 0.64, and 0.87 for holes, against 0.92. Without silica, both were about twice as far off as predicting no change. Against internal photoemission, the conduction edges of insulators other than silica lay 0.5 eV too low on silicon, on average, and 0.5 eV too high on germanium. Barriers for holes were 0.7 eV too high on average, and Al₂O₃'s and HfO₂'s on silicon 0.9 to 2.3 eV too high. Nine of the alloy channels weren't compared, SiGe among them. The channel's gap, which the barrier for electrons subtracts, is unchecked, as are the density, the permittivity and the bonds.", "properties": {}}, "caveats": ["The potential feels no long-range field, and it sets where the ions near the interface end up, and so the interface's dipole. Melting eight pairs again in r²SCAN moved their mean barriers by up to 0.7 eV, and the standard errors leave that out.", "A stack has a gap if r²SCAN gives it over 0.3 eV at its one k-point. The others are averaged in, and the mean is unsound if they are the majority.", "By our own rule, a cell is partly crystallised if its cations' strongest Bragg peak is over half a perfect crystal's. Glassy ones have 0.15 to 0.4 of it, and some lie between.", "The hybrid's gaps of these glasses can miss those of real films by about 2 eV either way. Silica's is 9.9 eV against a measured 8.9 (Afanas'ev and Stesmans, 2000)."], "this_stack": {"electron_barrier_ev": 2.339, "hole_barrier_ev": 2.443, "r2scan_gap_at_one_k_point_ev": 1.399}, "mean_of_all_stacks": {"electron_barrier_ev": 1.822, "hole_barrier_ev": 2.96, "percent_with_a_gap": 100.0}, "partly_crystallised": false, "strongest_bragg_peak_of_the_cations": 0.226, "mean_atom_of_the_channel_faces": {"bonds_to_insulator_anions": 2.188, "bonds_to_insulator_cations": 0.125, "bonds_along_the_face": 0.0, "share_with_under_four_bonds": 0.0}, "largest_force_left_ev_angstrom": 0.154, "quench_ps": 14.1, "structure_from_learned_potential": {"lattice_angstrom": [[11.782, 0.0, 0.0], [0.0, 11.782, 0.0], [0.0, 0.0, 34.93]], "sites_fractional": [["Ga", 0.9931, 0.975, 0.4162], ["In", 0.3024, 0.2899, 0.4256], ["Ga", 0.9701, 0.4828, 0.4204], ["In", 0.222, 0.7434, 0.4209], ["Ga", 0.5285, 0.0354, 0.4218], ["In", 0.7279, 0.2588, 0.4198], ["Ga", 0.5138, 0.4991, 0.412], ["In", 0.7269, 0.7345, 0.413], ["As", 0.1192, 0.3705, 0.3875], ["As", 0.3869, 0.1322, 0.3801], ["As", 0.1161, 0.8717, 0.3729], ["As", 0.3805, 0.6327, 0.3824], ["As", 0.6126, 0.3713, 0.3698], ["As", 0.8794, 0.1238, 0.3836], ["As", 0.6047, 0.8819, 0.3798], ["As", 0.8854, 0.6262, 0.3749], ["Ga", 0.0006, 0.2423, 0.3406], ["In", 0.2541, 0.0059, 0.3368], ["Ga", 0.9989, 0.7485, 0.334], ["In", 0.2465, 0.4996, 0.3397], ["Ga", 0.4948, 0.2455, 0.334], ["In", 0.7519, 0.0022, 0.3383], ["Ga", 0.4952, 0.751, 0.3374], ["In", 0.7521, 0.5012, 0.3345], ["As", 0.1151, 0.125, 0.2951], ["As", 0.385, 0.375, 0.2951], ["As", 0.1151, 0.625, 0.2951], ["As", 0.385, 0.875, 0.2951], ["As", 0.6151, 0.125, 0.2951], ["As", 0.885, 0.375, 0.2951], ["As", 0.6151, 0.625, 0.2951], ["As", 0.885, 0.875, 0.2951], ["Ga", 0.0, 0.0, 0.253], ["In", 0.25, 0.25, 0.253], ["Ga", 0.0, 0.5, 0.253], ["In", 0.25, 0.75, 0.253], ["Ga", 0.5, 0.0, 0.253], ["In", 0.75, 0.25, 0.253], ["Ga", 0.5, 0.5, 0.253], ["In", 0.75, 0.75, 0.253], ["As", 0.1151, 0.375, 0.2108], ["As", 0.385, 0.125, 0.2108], ["As", 0.1151, 0.875, 0.2108], ["As", 0.385, 0.625, 0.2108], ["As", 0.6151, 0.375, 0.2108], ["As", 0.885, 0.125, 0.2108], ["As", 0.6151, 0.875, 0.2108], ["As", 0.885, 0.625, 0.2108], ["Ga", 0.0, 0.25, 0.1686], ["In", 0.25, 0.0, 0.1686], ["Ga", 0.0, 0.75, 0.1686], ["In", 0.25, 0.5, 0.1686], ["Ga", 0.5, 0.25, 0.1686], ["In", 0.75, 0.0, 0.1686], ["Ga", 0.5, 0.75, 0.1686], ["In", 0.75, 0.5, 0.1686], ["As", 0.1151, 0.125, 0.1265], ["As", 0.385, 0.375, 0.1265], ["As", 0.1151, 0.625, 0.1265], ["As", 0.385, 0.875, 0.1265], ["As", 0.6151, 0.125, 0.1265], ["As", 0.885, 0.375, 0.1265], ["As", 0.6151, 0.625, 0.1265], ["As", 0.885, 0.875, 0.1265], ["Ga", 0.9972, 0.0006, 0.0858], ["In", 0.258, 0.2437, 0.0847], ["Ga", 0.9964, 0.5076, 0.0858], ["In", 0.2456, 0.7559, 0.0835], ["Ga", 0.4975, 0.9988, 0.0839], ["In", 0.7425, 0.2569, 0.0838], ["Ga", 0.5111, 0.4929, 0.084], ["In", 0.756, 0.7414, 0.0807], ["As", 0.1192, 0.3833, 0.0491], ["As", 0.3901, 0.124, 0.0402], ["As", 0.1102, 0.8882, 0.0422], ["As", 0.3933, 0.6243, 0.0467], ["As", 0.6311, 0.3829, 0.0352], ["As", 0.8798, 0.127, 0.0432], ["As", 0.6164, 0.8777, 0.0413], ["As", 0.8949, 0.6122, 0.0356], ["Ga", 0.0128, 0.2523, 0.0107], ["In", 0.2169, 0.0464, 0.0011], ["Ga", 0.0017, 0.7621, 0.9983], ["In", 0.2711, 0.4861, 0.0083], ["Ga", 0.5071, 0.2545, 0.9969], ["In", 0.7309, 0.0237, 0.9995], ["Ga", 0.4954, 0.751, 0.0033], ["In", 0.8159, 0.4462, 0.9848], ["O", 0.3228, 0.4832, 0.7797], ["O", 0.5733, 0.6416, 0.79], ["O", 0.9934, 0.5677, 0.5997], ["O", 0.2173, 0.9617, 0.9492], ["O", 0.9697, 0.8571, 0.4544], ["O", 0.4046, 0.4044, 0.8857], ["O", 0.5715, 0.9697, 0.7512], ["O", 0.1084, 0.1708, 0.9793], ["O", 0.2394, 0.9455, 0.6082], ["O", 0.6399, 0.5798, 0.4333], ["O", 0.7172, 0.365, 0.8599], ["Ti", 0.3637, 0.9211, 0.6468], ["Ti", 0.1862, 0.9567, 0.8016], ["O", 0.7588, 0.5216, 0.5994], ["O", 0.4264, 0.8112, 0.6157], ["Ti", 0.3363, 0.6972, 0.7059], ["O", 0.5152, 0.9673, 0.9132], ["Ta", 0.7669, 0.3941, 0.8114], ["O", 0.5059, 0.9565, 0.6724], ["O", 0.6207, 0.6825, 0.6606], ["O", 0.5933, 0.1255, 0.9766], ["O", 0.2854, 0.5091, 0.9484], ["O", 0.8305, 0.4035, 0.4297], ["O", 0.7139, 0.8339, 0.807], ["O", 0.365, 0.2323, 0.4784], ["Ti", 0.6084, 0.0656, 0.9249], ["O", 0.1911, 0.9936, 0.8537], ["Ta", 0.6316, 0.0049, 0.6984], ["Ti", 0.8574, 0.9437, 0.6601], ["O", 0.0973, 0.5822, 0.7835], ["O", 0.8673, 0.0107, 0.7757], ["O", 0.403, 0.0483, 0.5574], ["Ta", 0.8627, 0.8842, 0.9171], ["Ta", 0.421, 0.7364, 0.8631], ["O", 0.4621, 0.8445, 0.8263], ["O", 0.9538, 0.9629, 0.7003], ["O", 0.9022, 0.7492, 0.7968], ["O", 0.8442, 0.7223, 0.5601], ["O", 0.613, 0.1874, 0.8918], ["O", 0.1466, 0.1231, 0.5839], ["O", 0.2524, 0.0595, 0.5042], ["Ta", 0.4708, 0.3816, 0.5904], ["O", 0.6136, 0.5049, 0.9093], ["O", 0.1269, 0.3449, 0.7759], ["O", 0.9657, 0.3337, 0.9658], ["O", 0.7733, 0.7622, 0.9023], ["O", 0.9623, 0.9961, 0.6216], ["O", 0.7856, 0.5587, 0.8171], ["O", 0.0548, 0.1549, 0.8291], ["O", 0.2219, 0.3611, 0.8412], ["Ti", 0.5036, 0.3338, 0.4911], ["O", 0.0552, 0.9565, 0.5364], ["Ti", 0.723, 0.6284, 0.5648], ["Ta", 0.4193, 0.0973, 0.5052], ["O", 0.7152, 0.259, 0.7843], ["O", 0.0814, 0.0554, 0.4504], ["O", 0.5061, 0.3172, 0.9439], ["Ta", 0.2439, 0.8109, 0.9455], ["O", 0.6525, 0.379, 0.4708], ["O", 0.464, 0.4088, 0.5309], ["Ta", 0.3046, 0.1196, 0.5939], ["O", 0.6123, 0.7162, 0.5817], ["O", 0.302, 0.7783, 0.8959], ["Ti", 0.4094, 0.4536, 0.6901], ["Ti", 0.8821, 0.5052, 0.63], ["O", 0.7417, 0.0465, 0.6592], ["O", 0.7457, 0.329, 0.9447], ["O", 0.7982, 0.5791, 0.9477], ["Ti", 0.8568, 0.9058, 0.8132], ["Ta", 0.672, 0.6452, 0.9255], ["O", 0.3673, 0.7948, 0.9767], ["O", 0.2125, 0.839, 0.4707], ["O", 0.3921, 0.6132, 0.661], ["O", 0.3555, 0.0891, 0.6422], ["O", 0.0376, 0.6987, 0.5192], ["Ta", 0.4502, 0.9026, 0.7758], ["Ta", 0.7339, 0.6846, 0.788], ["O", 0.8019, 0.6938, 0.4653], ["Ta", 0.1387, 0.9656, 0.4899], ["O", 0.7562, 0.6774, 0.736], ["O", 0.8584, 0.9625, 0.8635], ["Ta", 0.072, 0.3073, 0.8268], ["O", 0.7581, 0.9975, 0.938], ["O", 0.9262, 0.5321, 0.4713], ["Ti", 0.9773, 0.0518, 0.7407], ["Ta", 0.9699, 0.7021, 0.4718], ["O", 0.2957, 0.8344, 0.6804], ["Ta", 0.0645, 0.7197, 0.8101], ["O", 0.8451, 0.5856, 0.6704], ["O", 0.0801, 0.6448, 0.4375], ["O", 0.591, 0.6914, 0.9675], ["O", 0.4608, 0.9927, 0.4679], ["Ti", 0.3508, 0.4443, 0.8367], ["O", 0.8406, 0.7958, 0.6461], ["Ta", 0.5047, 0.6756, 0.6228], ["O", 0.5435, 0.1937, 0.5128], ["O", 0.6657, 0.4537, 0.7682], ["Ti", 0.6556, 0.2979, 0.738], ["O", 0.4309, 0.408, 0.4443], ["O", 0.3575, 0.332, 0.9903], ["O", 0.7159, 0.5473, 0.5185], ["O", 0.2154, 0.629, 0.7216], ["Ta", 0.5066, 0.5021, 0.7703], ["O", 0.5105, 0.3787, 0.728], ["O", 0.7315, 0.8756, 0.7011], ["O", 0.0727, 0.6781, 0.8574], ["O", 0.2203, 0.2759, 0.9227], ["O", 0.0686, 0.8041, 0.5937], ["O", 0.786, 0.3524, 0.7143], ["O", 0.0249, 0.9056, 0.8209], ["O", 0.0367, 0.4494, 0.7173], ["Ti", 0.0446, 0.0027, 0.867], ["Ta", 0.0862, 0.9671, 0.591], ["Ti", 0.9909, 0.6951, 0.5712], ["O", 0.4881, 0.4081, 0.8149], ["O", 0.63, 0.1626, 0.7149], ["O", 0.332, 0.0023, 0.7822], ["O", 0.5525, 0.7078, 0.8873], ["O", 0.0156, 0.118, 0.9066], ["O", 0.4049, 0.7907, 0.7443], ["O", 0.478, 0.5471, 0.5925], ["Ta", 0.6374, 0.3403, 0.9087], ["O", 0.929, 0.362, 0.648], ["Ta", 0.1795, 0.4791, 0.7498], ["O", 0.021, 0.8902, 0.9035], ["Ti", 0.7565, 0.7175, 0.6826], ["O", 0.1116, 0.0159, 0.7597], ["O", 0.1247, 0.7267, 0.9666], ["Ta", 0.0595, 0.2538, 0.9267], ["O", 0.4412, 0.386, 0.6458], ["O", 0.9217, 0.3624, 0.8103], ["Ta", 0.7515, 0.5116, 0.4685], ["O", 0.3488, 0.2676, 0.5829], ["O", 0.6031, 0.3189, 0.5899], ["O", 0.6401, 0.1238, 0.4379], ["O", 0.3646, 0.604, 0.8434], ["Ta", 0.937, 0.3405, 0.7007], ["O", 0.2722, 0.4165, 0.7067], ["O", 0.0302, 0.3366, 0.8823], ["O", 0.9782, 0.1975, 0.7178], ["O", 0.447, 0.5816, 0.7261], ["O", 0.8998, 0.8396, 0.9677], ["Ta", 0.3449, 0.3706, 0.9343], ["O", 0.2041, 0.8049, 0.7979]]}, "structure_after_r2scan": {"lattice_angstrom": [[11.782, 0.0, 0.0], [0.0, 11.782, 0.0], [0.0, 0.0, 34.93]], "sites_fractional": [["Ga", 0.995, 0.9752, 0.4172], ["In", 0.3037, 0.2917, 0.4274], ["Ga", 0.9707, 0.4815, 0.4207], ["In", 0.2267, 0.7439, 0.4221], ["Ga", 0.5302, 0.035, 0.4223], ["In", 0.7291, 0.2571, 0.4221], ["Ga", 0.5154, 0.499, 0.4139], ["In", 0.7277, 0.7319, 0.4149], ["As", 0.1201, 0.3686, 0.3881], ["As", 0.3879, 0.1344, 0.3811], ["As", 0.1177, 0.8708, 0.3738], ["As", 0.3831, 0.6327, 0.3829], ["As", 0.6135, 0.3703, 0.3717], ["As", 0.881, 0.1242, 0.3843], ["As", 0.6063, 0.8794, 0.3807], ["As", 0.8855, 0.6259, 0.3756], ["Ga", 0.0007, 0.2424, 0.3405], ["In", 0.255, 0.0069, 0.3376], ["Ga", 0.9996, 0.7488, 0.3346], ["In", 0.2468, 0.4991, 0.3403], ["Ga", 0.4958, 0.2466, 0.3346], ["In", 0.7522, 0.002, 0.3389], ["Ga", 0.4967, 0.7509, 0.3372], ["In", 0.7511, 0.5002, 0.3351], ["As", 0.1151, 0.125, 0.2951], ["As", 0.385, 0.375, 0.2951], ["As", 0.1151, 0.625, 0.2951], ["As", 0.385, 0.875, 0.2951], ["As", 0.6151, 0.125, 0.2951], ["As", 0.885, 0.375, 0.2951], ["As", 0.6151, 0.625, 0.2951], ["As", 0.885, 0.875, 0.2951], ["Ga", 0.0, 0.0, 0.253], ["In", 0.25, 0.25, 0.253], ["Ga", 0.0, 0.5, 0.253], ["In", 0.25, 0.75, 0.253], ["Ga", 0.5, 0.0, 0.253], ["In", 0.75, 0.25, 0.253], ["Ga", 0.5, 0.5, 0.253], ["In", 0.75, 0.75, 0.253], ["As", 0.1151, 0.375, 0.2108], ["As", 0.385, 0.125, 0.2108], ["As", 0.1151, 0.875, 0.2108], ["As", 0.385, 0.625, 0.2108], ["As", 0.6151, 0.375, 0.2108], ["As", 0.885, 0.125, 0.2108], ["As", 0.6151, 0.875, 0.2108], ["As", 0.885, 0.625, 0.2108], ["Ga", 0.0, 0.25, 0.1686], ["In", 0.25, 0.0, 0.1686], ["Ga", 0.0, 0.75, 0.1686], ["In", 0.25, 0.5, 0.1686], ["Ga", 0.5, 0.25, 0.1686], ["In", 0.75, 0.0, 0.1686], ["Ga", 0.5, 0.75, 0.1686], ["In", 0.75, 0.5, 0.1686], ["As", 0.1151, 0.125, 0.1265], ["As", 0.385, 0.375, 0.1265], ["As", 0.1151, 0.625, 0.1265], ["As", 0.385, 0.875, 0.1265], ["As", 0.6151, 0.125, 0.1265], ["As", 0.885, 0.375, 0.1265], ["As", 0.6151, 0.625, 0.1265], ["As", 0.885, 0.875, 0.1265], ["Ga", 0.9976, 0.9999, 0.0863], ["In", 0.2565, 0.2461, 0.0846], ["Ga", 0.993, 0.5101, 0.0853], ["In", 0.2461, 0.7552, 0.0839], ["Ga", 0.499, 0.9978, 0.0843], ["In", 0.7424, 0.257, 0.0841], ["Ga", 0.5106, 0.4928, 0.084], ["In", 0.7576, 0.7395, 0.0804], ["As", 0.1172, 0.3855, 0.049], ["As", 0.3889, 0.1223, 0.0413], ["As", 0.1105, 0.8868, 0.0432], ["As", 0.3901, 0.6215, 0.0469], ["As", 0.6293, 0.3823, 0.0356], ["As", 0.877, 0.1222, 0.0445], ["As", 0.6149, 0.8745, 0.0422], ["As", 0.8887, 0.6095, 0.0346], ["Ga", 0.0077, 0.2508, 0.0133], ["In", 0.2151, 0.0463, 0.0027], ["Ga", 0.0008, 0.7603, 0.9995], ["In", 0.2673, 0.4872, 0.0067], ["Ga", 0.5064, 0.2492, 0.9988], ["In", 0.7305, 0.0185, 0.0006], ["Ga", 0.496, 0.7455, 0.0042], ["In", 0.8048, 0.435, 0.9823], ["O", 0.3314, 0.4857, 0.7848], ["O", 0.5799, 0.6377, 0.7926], ["O", 0.0104, 0.5645, 0.6018], ["O", 0.2221, 0.9616, 0.9514], ["O", 0.9761, 0.8578, 0.4567], ["O", 0.4289, 0.3822, 0.8884], ["O", 0.5754, 0.9744, 0.7542], ["O", 0.1037, 0.1689, 0.9823], ["O", 0.2452, 0.9414, 0.6087], ["O", 0.6406, 0.58, 0.4362], ["O", 0.7112, 0.3581, 0.8596], ["Ti", 0.3696, 0.9179, 0.6478], ["Ti", 0.1918, 0.9553, 0.8053], ["O", 0.7722, 0.5119, 0.6025], ["O", 0.4365, 0.8076, 0.6175], ["Ti", 0.3421, 0.6983, 0.7088], ["O", 0.5111, 0.9667, 0.918], ["Ta", 0.771, 0.3914, 0.813], ["O", 0.5111, 0.9521, 0.6749], ["O", 0.6279, 0.6741, 0.6638], ["O", 0.5956, 0.1214, 0.9792], ["O", 0.2893, 0.5037, 0.9465], ["O", 0.8326, 0.4006, 0.4321], ["O", 0.7185, 0.8304, 0.8085], ["O", 0.3653, 0.2334, 0.4804], ["Ti", 0.6055, 0.0668, 0.9265], ["O", 0.1925, 0.996, 0.8569], ["Ta", 0.6362, 0.0008, 0.7008], ["Ti", 0.8643, 0.943, 0.6618], ["O", 0.106, 0.5838, 0.7887], ["O", 0.8729, 0.0101, 0.7784], ["O", 0.4056, 0.0468, 0.558], ["Ta", 0.8628, 0.8848, 0.9191], ["Ta", 0.4241, 0.7382, 0.8669], ["O", 0.4715, 0.8396, 0.8286], ["O", 0.9573, 0.9608, 0.7033], ["O", 0.9075, 0.7466, 0.8004], ["O", 0.8539, 0.7173, 0.5642], ["O", 0.5971, 0.1839, 0.892], ["O", 0.1497, 0.1197, 0.5863], ["O", 0.2519, 0.0591, 0.5051], ["Ta", 0.4706, 0.3806, 0.5921], ["O", 0.6122, 0.5095, 0.9095], ["O", 0.1396, 0.3475, 0.7815], ["O", 0.9556, 0.3268, 0.9682], ["O", 0.7762, 0.761, 0.9045], ["O", 0.9687, 0.9919, 0.6233], ["O", 0.7891, 0.556, 0.8203], ["O", 0.0604, 0.1602, 0.8334], ["O", 0.2277, 0.3691, 0.8481], ["Ti", 0.5058, 0.3327, 0.493], ["O", 0.0585, 0.9528, 0.5375], ["Ti", 0.7367, 0.6186, 0.5678], ["Ta", 0.419, 0.0955, 0.5055], ["O", 0.7243, 0.2567, 0.7843], ["O", 0.0818, 0.0578, 0.4512], ["O", 0.5021, 0.3096, 0.9483], ["Ta", 0.2446, 0.8105, 0.9463], ["O", 0.6542, 0.3786, 0.4726], ["O", 0.4668, 0.4077, 0.5332], ["Ta", 0.3085, 0.1157, 0.5952], ["O", 0.6236, 0.7032, 0.5852], ["O", 0.2979, 0.783, 0.8958], ["Ti", 0.4121, 0.4549, 0.6922], ["Ti", 0.8986, 0.504, 0.632], ["O", 0.7469, 0.0427, 0.6615], ["O", 0.7264, 0.3289, 0.9414], ["O", 0.8033, 0.5744, 0.9478], ["Ti", 0.86, 0.903, 0.8152], ["Ta", 0.6749, 0.6436, 0.928], ["O", 0.3699, 0.7878, 0.9762], ["O", 0.2169, 0.8405, 0.4716], ["O", 0.3974, 0.6125, 0.6643], ["O", 0.3621, 0.0849, 0.6434], ["O", 0.0437, 0.6932, 0.5201], ["Ta", 0.4566, 0.9032, 0.7789], ["Ta", 0.7406, 0.6805, 0.79], ["O", 0.8061, 0.6926, 0.467], ["Ta", 0.1386, 0.9648, 0.4899], ["O", 0.7663, 0.6712, 0.7383], ["O", 0.8597, 0.9603, 0.8653], ["Ta", 0.0769, 0.3118, 0.8314], ["O", 0.757, 0.9972, 0.9393], ["O", 0.9306, 0.531, 0.4716], ["Ti", 0.982, 0.0515, 0.7432], ["Ta", 0.975, 0.7006, 0.4727], ["O", 0.3011, 0.8338, 0.6819], ["Ta", 0.0699, 0.7211, 0.8152], ["O", 0.8593, 0.5849, 0.6724], ["O", 0.085, 0.6458, 0.4384], ["O", 0.6023, 0.6804, 0.9732], ["O", 0.4611, 0.9923, 0.4683], ["Ti", 0.3616, 0.4411, 0.8403], ["O", 0.8448, 0.7949, 0.6489], ["Ta", 0.5119, 0.6713, 0.6253], ["O", 0.5443, 0.1921, 0.5134], ["O", 0.6721, 0.4517, 0.7699], ["Ti", 0.6633, 0.2974, 0.7385], ["O", 0.4318, 0.4089, 0.4464], ["O", 0.3493, 0.3299, 0.9914], ["O", 0.7294, 0.5404, 0.5212], ["O", 0.2213, 0.6327, 0.726], ["Ta", 0.5118, 0.4996, 0.7724], ["O", 0.5161, 0.3793, 0.7298], ["O", 0.7321, 0.8705, 0.7047], ["O", 0.0744, 0.6787, 0.8625], ["O", 0.2171, 0.2668, 0.9251], ["O", 0.0756, 0.7996, 0.5959], ["O", 0.7926, 0.3559, 0.7149], ["O", 0.0291, 0.9036, 0.8242], ["O", 0.0412, 0.4508, 0.724], ["Ti", 0.0458, 0.0031, 0.8699], ["Ta", 0.0908, 0.9633, 0.5916], ["Ti", 0.0023, 0.6898, 0.5723], ["O", 0.497, 0.404, 0.8169], ["O", 0.6378, 0.1616, 0.7161], ["O", 0.3368, 0.0007, 0.7867], ["O", 0.5478, 0.7201, 0.896], ["O", 0.008, 0.1168, 0.9093], ["O", 0.4095, 0.7922, 0.7472], ["O", 0.4731, 0.5461, 0.5953], ["Ta", 0.6148, 0.3407, 0.9056], ["O", 0.9477, 0.3634, 0.6511], ["Ta", 0.1854, 0.4816, 0.7543], ["O", 0.023, 0.892, 0.9066], ["Ti", 0.7641, 0.7133, 0.685], ["O", 0.1143, 0.014, 0.7634], ["O", 0.1269, 0.7266, 0.9689], ["Ta", 0.0551, 0.2509, 0.9295], ["O", 0.4385, 0.3859, 0.6479], ["O", 0.9274, 0.3624, 0.8137], ["Ta", 0.7559, 0.5103, 0.47], ["O", 0.3508, 0.2653, 0.5854], ["O", 0.6039, 0.3211, 0.5939], ["O", 0.6438, 0.1197, 0.4394], ["O", 0.3786, 0.5963, 0.8512], ["Ta", 0.9455, 0.3424, 0.7039], ["O", 0.2766, 0.4188, 0.7111], ["O", 0.0301, 0.3394, 0.8862], ["O", 0.9835, 0.1988, 0.7215], ["O", 0.4501, 0.5815, 0.7293], ["O", 0.8988, 0.8416, 0.9701], ["Ta", 0.3433, 0.3608, 0.9355], ["O", 0.2121, 0.8031, 0.8042]]}, "definitions": "The barrier for holes is the channel's valence edge less the insulator's, and that for electrons is the insulator's conduction edge less the channel's. By our own rule, the glass's valence edge passes over one filled level for every 20 anions, which in oxides usually puts it 0.2 to 0.7 eV under the highest, and with nitrogen can put it further. Its conduction edge passes over up to as many empty levels that are spread over fewer than ten atoms.", "run_times": ["r²SCAN and HSE06 on the channel's crystal in our DFT code (8 atoms): 279 s on 16 vCPUs (AMD EPYC).", "melt, quench and vibrations of the glass with PET-MAD, 6 runs (99 atoms): 1,526 to 2,087 s each on 4 vCPUs (AMD EPYC).", "r²SCAN relaxation of the glass in our DFT code, 6 runs (99 atoms): 142 to 1,364 s each on 16 vCPUs (AMD EPYC, Intel Xeon).", "levels of the glass in our DFT code, once with HSE06 and twice with dielectric-dependent PBE0, 6 runs (99 atoms): 264 to 452 s each on 16 vCPUs (AMD EPYC, Intel Xeon).", "melt and quench of the insulator on the channel with PET-MAD, 10 runs (232 atoms): 545 to 1,376 s each on 16 vCPUs (AMD EPYC, Intel Xeon).", "r²SCAN relaxation of the stack in our DFT code, 10 runs (232 atoms): 295 to 600 s each on 16 vCPUs (AMD EPYC, Intel Xeon)."]}